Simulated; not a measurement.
{"formula": "Mg3Zr12Zn", "space_group": "P4/mmm", "property": "electron–phonon coupling and superconductivity", "method": {"name": "Harmonic phonons and their coupling to the electrons by linear response in r²SCAN, without spin–orbit coupling, and then the isotropic Eliashberg equations, with an assumed μ* of 0.13, the conventional value (arXiv:cond-mat/9604124), which we take at the phonons' root mean square energy", "program": "dft", "known_error": "In our tests on 39 superconductors it gave 0.3 to 5.5 times the measured transition temperature, and typically 1.3 times, on 20 its λ was typically 1.5 times the value inferred from experiment, and a few metals that hardly superconduct, or don't, got transitions of up to 12 K."}, "notes": ["The mesh of phonons stands for a supercell 13 Å wide. The electrons' smearing of 0.4 eV, with which the phonons were calculated, can hide a weak charge-density wave. For the sums over the Fermi surface, the phonons and their coupling were interpolated onto a much denser mesh.", "Our own script gets the gap at 0 K, which is Δ and not 2Δ, from the isotropic transition by Mitrović's fit, the coherence length from that gap, and the penetration depth from λ and the plasma energy, as means over directions for a crystal without defects."], "caution": "Some of these results are doubtful; see the notes after them.", "structure": {"cell": {"a": 4.447, "c": 17.773}, "sites": [["Mg", "1a", 0, 0, 0], ["Mg", "2g", 0, 0, 0.2537], ["Zr", "1c", 0.5, 0.5, 0], ["Zr", "1d", 0.5, 0.5, 0.5], ["Zr", "2h", 0.5, 0.5, 0.2547], ["Zr", "4i", 0, 0.5, 0.1268], ["Zr", "4i", 0, 0.5, 0.381], ["Zn", "1b", 0, 0, 0.5]], "relaxed_in": "r²SCAN", "starting_structure": "a calculated one from the Alexandria database"}, "values": {"electron_phonon_coupling_lambda": 0.56, "lambda_by_the_element_that_moves": {"Mg": 0.03, "Zr": 0.49, "Zn": 0.03}, "three_lowest_branches_share_of_lambda_percent": 13, "most_strongly_coupled_share_of_the_zone_that_gives_half_of_lambda_percent": 38, "superconducting_temperature_K": 1.7, "superconducting_temperature_at_other_mu_star_K": {"0.10": 2.7, "0.16": 1.0}, "superconducting_temperature_anisotropic_K": 1.8, "superconducting_temperature_by_mcmillans_formula_K": 1.9, "superconducting_temperature_by_allen_and_dynes_formula_K": 1.9, "superconducting_gap_meV": 0.26, "gap_spread_percent": 49, "london_penetration_depth_nm": 100, "coherence_length_nm": 120, "sommerfeld_coefficient_with_phonon_enhancement_mJ_per_K2_per_mol_of_formula_units": 49, "states_of_both_spins_at_fermi_level_per_eV_per_atom": 0.83, "plasma_energy_eV": 2.3, "root_mean_square_fermi_speed_1e6_m_per_s": 0.24, "coupling_weighted_logarithmic_mean_phonon_energy_meV": 14, "coupling_weighted_root_mean_square_phonon_energy_meV": 16, "lambda_times_mean_square_phonon_energy_meV2": 140, "phonon_energy_below_which_half_of_lambda_lies_meV": 14, "highest_phonon_energy_meV": 33}, "ground_state": {"method": "r²SCAN", "program": "dft", "energy_above_hull_meV_per_atom": 55, "magnetic_order": "none"}, "notes_on_the_results": {"notes": ["The density of states is averaged over much less than 0.1 eV, and a mean over that range differs from it.", "The anisotropic transition temperature is from equations that let the gap vary over the Fermi surface, and follow the density of states away from the Fermi level. At a quarter of that temperature, the middle 90% of the states at the Fermi level have gaps of 0.18 to 0.30 meV, a spread of 49% of their mean.", "With an eighth of the points on the mesh for the Fermi surface, λ comes out 1% lower, and the transition 0.1 K lower. The full mesh's density of states is within 3% of the converged one. The phonons' own mesh wasn't refined. The phonons were calculated directly at none of the wavevectors that would double the primitive cell, so an instability there could be missed."]}, "run_times": {"this_property": ["r²SCAN single point, 2 runs (16 atoms): 9 s (32 k-points) and 43 s (256 k-points) on 4 vCPUs (Intel Xeon).", "r²SCAN relaxation (16 atoms, 144 k-points, 3 steps): 15 s on 16 vCPUs (Intel Xeon).", "r²SCAN DFPT electron–phonon coupling with its ground state, Boltzmann resistivity and Eliashberg equations (16 atoms, 72 k-points, 9-point q-mesh, 1,944-point fine k- and q-mesh): 27 min on 60 vCPUs (Intel Xeon).", "Together these used 27 vCPU-hours."]}}